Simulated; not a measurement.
{"formula": "Ba2BiO4", "space_group": "I4/mmm", "property": "optical response and colour of a metal", "method": {"name": "r²SCAN", "program": "dft", "known_error": "In our tests on 21 metals, its reflectance near 633 nm missed the measured one by 4 percentage points in the median, but by 19 to 28 in copper, TiN and AuAl₂, and in an earlier test by 38 in VN."}, "notes": ["The spectrum is that of independent particles, without local fields or spin–orbit coupling. The free electrons' damping isn't calculated, but taken as 0.1 eV. The transitions between bands are smeared by 0.1 eV, and their lifetimes, which would smooth peaks and dips, are left out.", "A reflectance is a flat surface's at normal incidence, and the colour is that of its mirror reflection in daylight. They and ε are means over polarisations. The film is free-standing and has that mean ε, and the sunlight is AM1.5G. The sphere is far smaller than the wavelength, and a value for a range is a mean over photon energy. The dip is the lowest clear local minimum from 390 to 750 nm, and its place is only rough.", "The lowest plasmon is taken as the first energy at which ε₁ rises through zero with an ε₂ under 2, or under 5 if that zero is sharp. The strongest peak of energy loss can lie far higher."], "caution": "The crystal's structure or ground state is in some doubt; see the notes after the results.", "values": {"unscreened_plasma_energy_of_free_electrons_eV": 2.81, "least_unscreened_plasma_energy_over_polarisations_eV": 0.15, "polarisation_of_plasmon_and_onset": "across c", "lowest_plasmon_eV": 1.6, "interband_onset_eV": 2.62, "width_of_clear_window_above_plasmon_eV": 1.02, "reflectance_percent": {"450 nm": 16, "550 nm": 11, "633 nm": 7, "650 nm": 6}, "permittivity_at_633_nm": {"ε1": 3.1, "ε2": 0.1}, "dip_in_reflectance": {"wavelength_nm": 690, "reflectance_percent": 6}, "interband_ε2": {"0.5 eV": 0.0, "0.75 eV": 0.0, "1 eV": 0.0, "1.25 eV": 0.0, "1.5 eV": 0.0, "2 eV": 0.0, "3 eV": 1.6, "5 eV": 3.7}, "colour_CIELAB": {"L*": 39, "a*": -4, "b*": -12, "C*": 13}, "sunlight_absorbed_by_an_opaque_piece_percent": 68, "daylight_through_a_10_nm_film_percent": 95, "width_of_hyperbolic_range_eV": 1.25, "absorption_of_a_small_sphere_in_water_um2_per_um3": {"400 to 700 nm": 3.5, "700 to 1350 nm": 22}, "mean_interband_ε2_from_800_to_2500_nm": 0.0}, "structure": {"cell": {"a": 4.36, "c": 13.517}, "sites": [["Ba", "4e", 0, 0, 0.353], ["Bi", "2a", 0, 0, 0], ["O", "4c", 0, 0.5, 0], ["O", "4e", 0, 0, 0.1662]], "relaxed_in": "r²SCAN", "starting_structure": "a calculated one from the Open Quantum Materials Database"}, "ground_state": {"method": "r²SCAN", "program": "dft", "energy_above_hull_meV_per_atom": 8, "magnetic_order": "none"}, "notes_on_the_results": {"notes": ["The free electrons' plasma energy is 2.81 eV (3.4 across c and 0.2 along c). The plasmon is given for light polarised across c, where the crystal conducts best. With the transitions between bands, the lowest plasmon lies at 1.60 eV, where that polarisation's ε₁ rises through zero and ε₂, with the free electrons' part, is 0.29. By axis, the lowest plasmons are: 1.60 eV across c and none under 8 eV along c.", "Up to 8 eV, the mean ε₂ of the transitions between bands has local peaks of 1.9 at 3.2 eV, 4.2 at 5.2 eV, 4.7 at 6.1 eV and 4.9 at 7.7 eV. For light polarised across c, the ε₂ of the transitions between bands first reaches 1 at 2.62 eV. It stays under 1 from the plasmon up to 2.62 eV, which is a clear window of 1.02 eV.", "At 633 nm, by axis, ε is 1.7 + 0.16i across c and 5.8 + 0.00i along c. Depending on the polarisation, it reflects 2% across c and 17% along c, a contrast of 15 points.", "Between 0.5 and 5 eV, a small sphere of it in water absorbs with its most prominent peak at 1.22 eV, where its cross-section for each volume is 131 μm² per μm³ and ε is −3.4 + 0.65i for the polarisation that absorbs most. The sphere's plasmon needs ε₁ near −3.5 and a small ε₂.", "From 0.3 eV, the lowest energy that is looked at, to 1.55 eV the crystal is hyperbolic: ε₁ is negative for one polarisation and positive for another, and in both larger in size than ε₂. The loss matters least at 0.94 eV, where ε is −8.8 + 1.4i across c and 5.2 + 0.00i along c. Its upper end is set by the negative ε₁, and just beyond it ε is −0.25 + 0.31i across c.", "The remaining notes are on the crystal's structure and ground state.", "The crystal lies 8 meV per atom above another structure of this formula, one built by analogy with a form of Sr₂IrO₄, in space group P1.", "By the formula's charges, its Bi has a partly filled s shell, so in the real crystal those ions may split into two valences and open a gap. In our tests BaBiO₃, SrBiO₃ and BiO₂ were metals with one Bi site, but had gaps in lower forms with two."]}, "run_times": {"this_property": ["r²SCAN single point with independent-particle optics (7 atoms, 512 k-points, 48 empty bands): 6.5 min on 4 vCPUs (AMD EPYC)."]}}